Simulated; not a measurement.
{"material": "4 layers of BN, stacked as Ab Bc Ca Ab, in a vertical field", "series": ["4 layers of BN, stacked as Ab Bc Ca Ab: the vertical field changes"], "method": "Plane-wave PAW DFT in VASP, for free-standing layers, in r²SCAN+rVV10, rev-vdW-DF2 and LDA at 550 eV and 15×15 k-points. Each method's structures were relaxed with no field or carriers, and their atoms are held, so only the electrons respond. A uniform field is applied across the layers, with a dipole correction. The stated field is the one in the vacuum, which is D/ε₀, and is positive upward. HSE06 gives single points on the r²SCAN+rVV10 structures, at 450 eV and 12×12 k-points. Levels are generalised Kohn–Sham ones, on the mesh and the lines of symmetry, or for HSE06 on its mesh and at the main method's edges and valleys. There is no spin or spin–orbit coupling. Each layer's type of structure is assumed, and it may never have been made in that form. The FFT grids are set by hand, so that compared runs share them, and VASP warns wherever one is under its accurate size.", "definitions": "A stacking's letters are its planes' sites from the bottom, with capitals for the anions and a space between layers. The potential's step is the electrostatic potential in the vacuum above less that below, and so is positive where the dipole points up. Here the applied field's own drop is taken out, so the step has the layers' own dipole and the induced one. The screened thickness is the step's slope against the field, which for a uniform slab is its thickness times 1 − 1/ε. A gap is null where it wasn't calculated, or where the vacuum's own levels come near the conduction edge. Each list runs over the stated points.", "known_errors": ["The response to a field wasn't checked against measurements. With no field, r²SCAN+rVV10's steps are 10% off measured ones in bilayers and 20% in thicker stacks, for BN and dichalcogenides. It puts MoS₂'s above those of WS₂, MoSe₂ and WSe₂, where the one study of all four puts it lowest.", "With the atoms held, the lattice's own response is missing.", "Band edges and gaps weren't checked against measurements. These methods' gaps, HSE06's included, are usually under a free layer's quasiparticle gap."], "fields_V_per_nm": [-2, -1, -0.4, 0, 0.4, 1, 2], "stack": {"potential's_step_mV": {"r²SCAN+rVV10": [-1280.4, -459.2, 33.7, 362.4, 691.3, 1184.7, 2007.3], "rev-vdW-DF2": [-1256.0, -420.3, 81.1, 415.7, 750.4, 1252.6, 2090.2], "LDA": [-1217.9, -386.1, 113.0, 446.1, 779.2, 1279.2, 2112.7], "HSE06": [-1265.8, null, null, 343.3, null, null, 1954.8]}, "screened_thickness_A": {"r²SCAN+rVV10": 8.22, "rev-vdW-DF2": 8.37, "LDA": 8.33, "HSE06": 8.05}, "gap_eV": {"r²SCAN+rVV10": [null, 4.419, 4.581, 4.681, 4.773, 4.877, null], "rev-vdW-DF2": [null, 3.765, 3.929, 4.03, 4.123, 4.247, null], "LDA": [3.351, 3.636, 3.795, 3.893, 3.985, 4.108, 4.046], "HSE06": [null, null, null, 5.425, null, null, null]}}, "r²SCAN+rVV10_structure_of_the_stack": {"cell_A": [[2.1632, -1.2489, 0.0], [2.1632, 1.2489, 0.0], [0.0, 0.0, 24.0]], "fractional_positions": {"N": "0.0000 0.0000 0.2953; 0.3333 0.3333 0.4319; 0.6667 0.6667 0.5680; 0.0000 0.0000 0.7047", "B": "0.3333 0.3333 0.2954; 0.6667 0.6667 0.4320; 0.0000 0.0000 0.5681; 0.3333 0.3333 0.7046"}}, "run_times": ["r²SCAN+rVV10 relaxation in VASP, 2 runs (2 atoms): 38 to 69 s each on 8 vCPUs (AMD EPYC).", "r²SCAN+rVV10 relaxation in VASP (8 atoms): 329 s on 16 vCPUs (Intel Xeon).", "r²SCAN+rVV10 single point and bands in a field in VASP, 6 runs (8 atoms): 71 to 145 s each on 32 vCPUs (AMD EPYC, Intel Xeon).", "r²SCAN+rVV10 single point and bands in VASP (8 atoms): 84 s on 32 vCPUs (AMD EPYC).", "rev-vdW-DF2 relaxation in VASP, 2 runs (2 to 8 atoms): 56 to 284 s each on 8 vCPUs (AMD EPYC).", "rev-vdW-DF2 single point and bands in a field in VASP, 6 runs (8 atoms): 58 to 109 s each on 16 vCPUs (AMD EPYC, Intel Xeon).", "rev-vdW-DF2 single point and bands in VASP (8 atoms): 94 s on 16 vCPUs (AMD EPYC).", "LDA relaxation in VASP, 2 runs (2 to 8 atoms): 17 to 99 s each on 8 vCPUs (AMD EPYC).", "LDA single point and bands in a field in VASP, 6 runs (8 atoms): 46 to 78 s each on 16 vCPUs (AMD EPYC, Intel Xeon).", "LDA single point and bands in VASP (8 atoms): 67 s on 16 vCPUs (AMD EPYC).", "HSE06-D3(BJ) single point in VASP, 3 runs (8 atoms): 191 to 409 s each on 32 vCPUs (AMD EPYC)."]}